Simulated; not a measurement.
{"series": "Substitutional Zr at the prismatic ⟨a⟩ edge dislocation in hcp elements", "what_changes": "the host", "about": "These values are gathered from the members' own records, and the series may have further members that aren't given here. A pair of members is compared in the methods that have both. The methods disagree on it if two put it in opposite orders, each by more than any stated margin, and it's otherwise too close to tell if one is within that margin. Signs are counted likewise. A percentage is null where the mean size is within the margin. Agreement between methods doesn't show that they're right.", "quantities": [{"quantity": "the binding energy at the best place found, in eV (positive for attraction)", "methods_and_checks": ["Plane-wave PAW DFT, on periodic arrays of dislocations 1 to 4 nm apart. PBEsol relaxed the structures, or RPBE those of Fe, Co and Ni, and the other methods are single points. This kind of calculation narrowly missed its check against measurements. r²SCAN gave 9 of 13 bindings within a factor of 1.5 (median error 18%), while H in Al, N in Fe, O in Ta and Ag in Al were 36 to 70% too weak. Differences between like cases had 13 of 16 signs right, but a median error of 53%, where 50% was allowed. That covers only the hosts Al, Fe, Ni, Cu, Ag, Ta and W."], "members": [{"member": "Ti", "PBEsol": 0.4}, {"member": "Co", "note": "Its record lists doubts."}, {"member": "Ru"}]}]}